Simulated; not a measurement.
{"formula": "CsUBr6", "space_group": "R-3m", "property": "refractive index and optical absorption", "method": {"name": "r²SCAN+U by independent particles, moved to HSE06's gap, without excitons, local fields, phonons or spin–orbit coupling", "program": "dft", "known_error": "We have no test on magnets, and in our tests on 54 other crystals with direct gaps over 1.2 eV, it missed the refractive index measured below the gap by 3% on average."}, "notes": ["In a magnet one shift for all transitions is crude, and those within an ion's own shell, which colour many such crystals, are missing. With uranium, spin–orbit coupling could lower the edge by anything from almost nothing to about 1.2 eV, and no value from this spectrum is corrected for that. If p, d or f levels of uranium form a band edge, spin–orbit coupling mixes them, which can brighten a weak or forbidden transition, though not one that parity forbids. r²SCAN+U misplaces the f levels of uranium, so the transitions from or to them are unreliable.", "Spin–orbit coupling, which is left out, splits a partly filled f shell, and may change the gap and this spectrum markedly.", "The onsets share the error of HSE06's gap. We have no test on such magnets, and in our tests on four magnetic dioxides of actinides HSE06 missed the measured gap by 0.3 eV on average.", "The remaining notes are on the crystal's structure and ground state.", "The ground state's moments on uranium are the spins alone, without the orbital moments that spin–orbit coupling brings. The real moments on uranium, and their order, may be quite different, or they may vanish.", "In our tests on UO₂, CeO₂ and CeF₃, the gap in r²SCAN+U was about 1 to 3 eV too narrow (against the measured gaps in Chen and Kaltsoyannis, J. Phys. Chem. C 126, 11426, 2022; Lukens et al., Chemical Science, 2023; and Itoh et al., Journal of Luminescence, 2009).", "With spin–orbit coupling a gap in r²SCAN+U is usually too narrow, so it needn't be nearer the real one than the gap without.", "r²SCAN+U can choose the wrong magnetic order, or give one to a crystal that really has none."], "caution": "Some of these results are doubtful; see the notes after them.", "values": {"refractive_index_at_long_wavelengths": 1.84, "electronic_permittivity": 3.37, "refractive_index_at_589_nm": 1.93, "refractive_index_at_589_nm_by_polarisation": {"across c": 1.93, "along c": 1.94}, "birefringence_at_long_wavelengths": 0.003, "birefringence_at_589_nm": 0.006, "abbe_number": 8.6, "onset_of_direct_absorption_at_1_per_μm_eV": 2.81, "onset_above_band_gap_eV": 0.07, "onset_of_direct_absorption_at_10_per_μm_eV": 3.31, "direct_absorption_at_589_nm_per_μm": 0, "efficiency_of_an_ideal_solar_cell_0.5_μm_thick_by_direct_absorption_percent": 6.8}, "structure": {"cell": {"a": 7.567, "c": 20.707}, "sites": [["Cs", "3a", 0, 0, 0], ["U", "3b", 0, 0, 0.5], ["Br", "18h", 0.1671, 0.8329, 0.4245]], "relaxed_in": "r²SCAN+U (U = 1 eV on uranium)", "starting_structure": "a calculated one from the Open Quantum Materials Database"}, "ground_state": {"method": "r²SCAN+U", "program": "dft", "energy_above_hull_meV_per_atom": 25, "magnetic_order": "antiferromagnetic"}, "notes_on_the_results": {"notes": ["Every transition is moved up by 0.91 eV, which makes the least direct gap 2.77 eV, as in HSE06. The band gap in HSE06 is 2.74 eV, and without phonons nothing is absorbed between the two.", "The transition across r²SCAN+U's least direct gap is forbidden or nearly so: its Kane energy 2|p|²/m is under 0.01 eV. The first transition at that point whose mean Kane energy is 1 eV or more lies 2.20 eV higher.", "The polarisations' onsets lie close together: their spread, from where one reaches 1 per μm to where all do, is 0.07 eV.", "Up to 10 eV, the mean ε₂, smoothed by 0.1 eV, has peaks of 2.1 at 3.9 eV, 2.6 at 5.3 eV, 3.2 at 6.6 eV and 2.8 at 9.3 eV.", "Sunlight (AM1.5G) offers 3.6 mA/cm² above the band gap of 2.74 eV, of which a film 500 nm thick on a mirror, with no reflection at its front, absorbs 3.1. With only the radiative loss of a perfect absorber with that gap, a film's efficiency would be 6.8%.", "The order of its spins splits polarisations that the given structure makes alike, so the spread of the onsets is unsure, and the birefringence may owe something to that order.", "The remaining notes are on the crystal's structure and ground state.", "The crystal lies 25 meV per atom above another structure of this formula, one built by analogy with a form of CsUCl₆, in space group R-3m too but with its atoms arranged differently.", "The spins lie 7.6 Å or more apart and hardly couple, so they would be paramagnetic at all but the lowest temperatures."]}, "run_times": {"this_property": ["HSE06 single point with band energies, 2 runs (16 atoms, 12 k-points, bands at 7 k-points, spin-polarised): 4.7 to 7.2 min each on 32 vCPUs (Intel Xeon).", "PBEsol+U single point, 2 runs (16 atoms, 6 k-points, spin-polarised): 20 s each on 4 vCPUs (Intel Xeon).", "PBEsol+U search for the lowest filling of the orbitals (16 atoms, 6 k-points, spin-polarised, light settings): 74 s on 4 vCPUs (Intel Xeon).", "r²SCAN+U single point with independent-particle optics, 2 runs (16 atoms, 64 k-points, spin-polarised): 53 s (1 k-point for the optics, 60 empty bands) and 1.7 h (137 empty bands, k·p interpolation between the k-points) on 16 vCPUs (Intel Xeon).", "Together these used 34 vCPU-hours."]}}